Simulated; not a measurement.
{"formula": "In2MoTeO8", "space_group": "Cmmm", "property": "relaxed structure and formation energy", "method": {"name": "r²SCAN", "program": "dft", "known_error": "On oxides and halides in our tests, it missed measured formation enthalpies by 0.07 eV per atom and volumes by 1% on average. Its competing phases and elements may have used any of our builds. Put on one zero, their energies agreed within 0.13 meV per atom in nine of ten, but about one magnetic run in fifty ended in another state."}, "notes": ["The values with spin–orbit coupling rest on a further run, with no atom moved. All the others leave it out.", "The hull is built from a list of measured and predicted phases of these elements, in the same method. Most of those were relaxed by a learned potential and then loosely by DFT, which in a few left the potential's cell as it was.", "In our tests the cohesive energies of 22 transition metals missed by 0.4 eV per atom on average, and a compound carries its elements' errors in proportion.", "A label such as O1 counts that element's sites, in the structure's order.", "Our list of phases has no other structure of this formula, so none was compared."], "caution": "Some of these results are doubtful; see the notes after them.", "structure": {"cell": {"a": 6.697, "b": 6.885, "c": 6.438}, "sites": [["In", "4k", 0, 0, 0.247], ["Mo", "2b", 0.5, 0, 0], ["Te", "2c", 0.5, 0, 0.5], ["O", "4g", 0.2154, 0, 0], ["O", "4h", 0.203, 0, 0.5], ["O", "8n", 0, 0.3183, 0.243]], "relaxed_in": "r²SCAN", "before_relaxation": {"source": "a calculated one from the Alexandria database", "space_group": "Cmmm", "cell": {"a": 6.749, "b": 7, "c": 6.477}, "sites": [["In", "4k", 0, 0, 0.2483], ["Mo", "2b", 0.5, 0, 0], ["Te", "2c", 0.5, 0, 0.5], ["O", "4g", 0.2094, 0, 0], ["O", "4h", 0.2085, 0, 0.5], ["O", "8n", 0, 0.3196, 0.2604]]}}, "values": {"formation_energy_eV_per_atom": -1.67, "energy_above_hull_meV_per_atom": 91, "cohesive_energy_eV_per_atom": 4.62, "band_gap_eV": 0.0, "states_at_fermi_level_per_eV_per_atom": 0.04, "unenhanced_sommerfeld_coefficient_mJ_per_K2_per_mol_of_atoms": 0.09, "density_g_per_cm3": 6.5, "volume_Å3_per_atom": 12.37, "magnetic_order": "none", "formation_energy_with_spin_orbit_eV_per_atom": -1.663, "band_gap_with_spin_orbit_eV": 0.0, "states_at_fermi_level_with_spin_orbit_per_eV_per_atom": 0.04, "dimensions_of_bonding": 3, "is_polar": false, "nearest_neighbours_Å": {"Mo–O": 1.91, "Te–O": 1.99, "In–O": 2.12}, "neighbours": {"In": "6 O (2 at 2.12, 2 at 2.15 and 2 at 2.19 Å) [InO₆ octahedron, angles 80 to 98°]", "Mo": "6 O (2 at 1.91 and 4 at 2.00 Å) [MoO₆ octahedron, angles 77 to 103°]", "Te": "6 O (2 at 1.99 and 4 at 2.07 Å) [TeO₆ octahedron, angles 74 to 106°]", "O1": "1 Mo at 1.91 Å and 2 In at 2.15 Å", "O2": "1 Te at 1.99 Å and 2 In at 2.12 Å", "O3": "1 Mo at 2.00 Å, 1 Te at 2.07 Å and 1 In at 2.19 Å"}, "shortest_distances_of_other_pairs_Å": {"In–In": 3.18, "In–Mo": 3.71}, "lowest_mixture_of_other_formulas": [{"formula": "In2Mo3O12", "space_group": "P2_1/c", "share_of_atoms": 0.472, "formation_energy_eV_per_atom": -2.044, "structure_is_from": "the Materials Project"}, {"formula": "In2(TeO3)3", "space_group": "Pnma", "share_of_atoms": 0.389, "formation_energy_eV_per_atom": -1.386, "structure_is_from": "the Materials Project"}, {"formula": "In2O3", "space_group": "Ia-3", "share_of_atoms": 0.139, "formation_energy_eV_per_atom": -1.851, "structure_is_from": "the Materials Project"}], "energy_above_that_mixture_meV_per_atom": 91}, "notes_on_the_results": {"notes": ["DFT reaches this structure both by itself and after a learned potential has taken the relaxation's first steps. No distortion of lower symmetry was looked for, except any that an order of spins or orbitals brings, so the crystal may be unstable against one.", "The states at the Fermi level are averaged over about 0.1 eV. Its bands overlap so little that this average may be what gives it most of them, so they and the Sommerfeld coefficient are only rough.", "Through its 6 O, In shares edges with 2 In, and corners with 4 Mo and 4 Te. Through its 6 O, Mo shares edges with 2 Te, and corners with 8 In. Through its 6 O, Te shares edges with 2 Mo, and corners with 8 In.", "The formation energy is relative to tetragonal In, bcc Mo, trigonal Te and O₂ molecules.", "No lower state came from starting with parallel or opposed spins. The first, coarse run had moments, which died in the relaxation.", "It has no gap, as the valence and conduction bands overlap, by at least 0.09 eV.", "With spin–orbit coupling it has no gap, as the valence and conduction bands overlap by at least 0.05 eV. Without it there is none, as they overlap by at least 0.09 eV. The two overlaps come from different k-points, so a change in them needn't all be the coupling's.", "Its bands, in r²SCAN, touch or overlap only slightly, and that functional can close a real gap."]}, "run_times": {"relaxation_and_ground_state": ["The learned potential PET-MAD, first guess at the structure, which DFT may not use (12 atoms): 17 s on 4 vCPUs (AMD EPYC).", "r²SCAN single point, 9 runs (12 atoms): from 7 s (144 k-points, light settings) to 21 s (600 k-points) on 4 vCPUs, summing to 1.8 min.", "r²SCAN single point, 4 runs (24 atoms, spin-polarised, light settings): from 8 s (72 k-points) to 10 s (90 k-points) on 16 vCPUs (AMD EPYC), summing to 37 s.", "r²SCAN relaxation, 4 runs (12 atoms, spin-polarised): from 7 s (96 k-points, 6 steps) to 49 s (256 k-points, 18 steps) on 16 vCPUs (AMD EPYC), summing to 1.9 min.", "r²SCAN single point with band energies, 2 runs (12 atoms, 300 k-points): 9 s (bands at 244 k-points) and 21 s (bands at 791 k-points) on 16 vCPUs (AMD EPYC).", "r²SCAN single point with band energies (12 atoms, 300 k-points, bands at 29 k-points): 24 s on 4 vCPUs (AMD EPYC).", "r²SCAN single point with density of states (12 atoms, 180 k-points, 1,440-point k-mesh for the density of states): 8 s on 16 vCPUs (AMD EPYC).", "r²SCAN+SOC single point with density of states (12 atoms, 180 k-points, 1,440-point k-mesh for the density of states): 29 s on 16 vCPUs (AMD EPYC).", "r²SCAN+SOC single point with band energies (12 atoms, 180 k-points, bands at 11 k-points): 10 s on 16 vCPUs (AMD EPYC).", "Together these used 70 vCPU-minutes."]}}